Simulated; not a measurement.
{"material": "amorphous Zr₅₃Y₃₃Hf₁₄ oxynitride with 24% N", "family": "amorphous high-κ oxides", "design": {"base": "Zr", "second": "Y", "second_percent": 33, "third": "Hf", "third_percent": 14, "fourth": null, "fourth_percent": 0, "nitrogen": 24}, "nominal_atomic_percent": {"Hf": 5.31, "N": 14.9, "O": 47.19, "Y": 12.51, "Zr": 20.09}, "method": "One cell of this glass, which learned potentials quenched from the melt and DFT then relaxed. One cell's values scatter about the glass's. Springs kept the hot anions from pairing. So fast a quench leaves more disorder than a real glass has, and the composition may really crystallise or unmix. VASP then calculated the cells in r²SCAN+rVV10 at one k-point, without spin. A cell counts as relaxed if no force is over 0.15 eV/Å. A learned potential proposes how the ions follow a strain or a field, and directions in which it slides are pinned. That can leave one cell's modulus a fifth too high. The moduli are Voigt's averages, an upper bound. Neighbours are counted within 1.32 times the cation's usual distance to its three nearest anions, and their means are over the cations. The mean bond length averages each kind of bond's median. The formation energy is from the elements' crystals and molecules, whose runs had their own cutoff and k-meshes, with no correction. The electrons' responses are plain r²SCAN's. The spectrum is of independent electrons on a finer mesh, with the empty bands raised by HSE06's shift. Tauc's line is fitted where α is 30,000 to 200,000 per cm, and no gap is given where it ends well below the cells' lowest transitions. The index is at 633 nm, from ε∞ in a finite field, with that spectrum's dispersion.", "check_against_measurements": {"summary": "Against measurements on dense films and bulk glasses of oxides and oxynitrides, this method's mean error, and its root-mean-square error in a change, were: density 1% low and 5% (45 cases); Young's modulus 18% low and 21% (29 cases); index 1% high and 3% (34 cases); dielectric constant κ 3% low and 37% (76 cases); Tauc gap 13% low and 23% (31 cases, and 1 with no value). Over amorphous materials of all sorts, they were 1% high and 2% for 50 bond lengths, and 1% high and 13% for 53 coordination numbers. No formation energy or thermal conductivity was compared.", "properties": {"density": {"bar": "met", "least_change_taken_as_resolved": "12%"}, "Young's modulus": {"bar": "missed, with an error in a change of 21% (23% among films), against a bar of 11% and 64% for predicting no change", "least_change_taken_as_resolved": "26%"}, "refractive index": {"bar": "missed, with an error in a change of 4.1% among films, against a bar of 3.5% and 19% for predicting no change", "least_change_taken_as_resolved": "7%"}, "dielectric constant κ": {"bar": "missed, with an error in a change of 37% (45% among films), against a bar of 15% and 90% for predicting no change", "least_change_taken_as_resolved": "57%"}, "Tauc gap": {"bar": "missed, with an error in a change of 23%, against a bar of 9% and 39% for predicting no change", "least_change_taken_as_resolved": "26%"}, "mean bond length": {"bar": "missed, with an error in a change of 2.7% among films, against a bar of 2% and 22% for predicting no change", "least_change_taken_as_resolved": "4%"}, "mean coordination number": {"bar": "missed, with an error in a change of 13% (15% among films), against a bar of 10% and 69% for predicting no change", "least_change_taken_as_resolved": "17%"}}}, "known_limit": "In the comparison with measurements, five of nine films with much La or Zr had a calculated κ of 1.6 to 1.8 times the measured one, though two of LaLuO₃ had a third too little. So a rise in κ that comes from adding either may not be real.", "atoms_in_the_cell": {"Hf": 6, "N": 16, "O": 48, "Y": 12, "Zr": 21}, "density_g_per_cm3": 5.823, "youngs_modulus_gpa": 124.362, "mean_coordination": 5.795, "mean_bond_length_angstrom": 2.177, "formation_energy_ev_per_atom": -3.187, "static_dielectric_constant": 22.157, "refractive_index": 2.252, "tauc_gap_ev": 3.676, "bulk_modulus_gpa": 115.242, "shear_modulus_gpa": 47.102, "electronic_dielectric_constant": 4.817, "hse06_gap_between_levels_at_gamma_ev": 3.606, "failures": [], "structure_from_the_learned_potential": {"cubic_cell_side_angstrom": 11.3, "positions_angstrom": {"Hf": [[7.476, 11.113, 9.541], [6.985, 8.731, 1.148], [9.074, 7.777, 10.174], [8.063, 5.312, 0.814], [6.781, 3.238, 9.198], [5.013, 0.49, 7.447]], "N": [[8.102, 7.258, 8.376], [9.037, 9.802, 9.202], [5.113, 9.248, 0.169], [7.634, 6.286, 2.664], [10.528, 5.779, 6.905], [8.876, 10.889, 5.47], [2.766, 8.2, 10.491], [1.057, 6.642, 1.174], [0.379, 9.739, 1.5], [7.177, 7.12, 11.141], [8.78, 3.661, 8.29], [10.522, 9.174, 7.003], [3.046, 0.113, 0.121], [11.136, 7.501, 9.795], [2.081, 7.791, 7.305], [5.915, 0.03, 2.853]], "O": [[9.787, 3.085, 4.67], [0.466, 0.752, 3.962], [4.721, 3.182, 9.486], [9.613, 5.892, 11.089], [10.78, 3.571, 10.854], [4.176, 2.95, 4.686], [8.968, 3.816, 1.957], [7.956, 7.737, 5.675], [5.137, 5.796, 5.072], [5.426, 0.164, 9.608], [3.894, 8.48, 5.283], [9.964, 1.097, 7.758], [1.052, 11.077, 6.671], [4.976, 2.383, 1.397], [7.402, 10.655, 0.229], [7.187, 1.869, 4.428], [6.768, 4.28, 10.985], [7.909, 9.277, 2.971], [6.459, 2.093, 7.415], [4.866, 7.84, 8.481], [1.003, 2.102, 9.154], [9.104, 8.677, 0.679], [1.608, 5.374, 9.212], [1.155, 10.319, 9.751], [6.861, 10.581, 7.602], [4.024, 5.656, 1.966], [5.448, 7.973, 2.5], [9.167, 0.692, 2.435], [6.428, 5.012, 8.18], [4.455, 6.138, 10.52], [1.494, 3.348, 6.233], [2.143, 4.175, 0.415], [8.002, 1.7, 9.945], [3.774, 2.037, 7.157], [3.313, 0.686, 3.264], [10.478, 0.581, 10.377], [1.706, 9.805, 4.419], [0.908, 3.76, 3.161], [0.641, 1.239, 1.303], [7.554, 4.359, 5.779], [1.732, 6.175, 4.111], [4.183, 11.112, 5.696], [3.52, 10.512, 8.078], [6.288, 4.047, 3.109], [2.924, 8.966, 2.163], [3.684, 5.238, 7.443], [9.716, 5.794, 4.144], [10.505, 8.708, 4.115]], "Y": [[2.473, 1.608, 5.274], [8.507, 2.039, 6.303], [3.202, 6.527, 5.707], [5.314, 0.363, 0.683], [5.307, 3.949, 6.367], [10.618, 2.374, 2.636], [4.375, 9.883, 3.669], [0.12, 4.638, 5.144], [9.733, 10.729, 0.807], [1.027, 8.094, 3.105], [2.455, 3.464, 8.186], [4.412, 4.057, 0.098]], "Zr": [[7.83, 11.269, 3.687], [5.633, 5.996, 3.209], [8.375, 9.194, 7.089], [3.984, 7.716, 0.854], [2.647, 9.644, 6.428], [8.789, 7.632, 3.93], [6.228, 6.702, 9.334], [0.369, 5.373, 10.815], [10.911, 10.438, 5.214], [5.366, 2.073, 3.349], [1.998, 5.101, 2.2], [3.682, 10.014, 10.045], [0.062, 7.388, 7.716], [1.294, 0.906, 10.723], [3.141, 6.801, 8.915], [0.902, 8.565, 11.194], [8.533, 5.453, 7.269], [10.022, 2.458, 9.397], [10.867, 10.722, 8.444], [8.278, 4.323, 3.812], [1.66, 11.154, 2.433]]}}, "structure_relaxed_by_dft": {"cubic_cell_side_angstrom": 11.289, "positions_angstrom": {"Hf": [[7.503, 11.123, 9.513], [6.987, 8.769, 1.138], [9.072, 7.762, 10.172], [8.042, 5.318, 0.816], [6.771, 3.25, 9.183], [5.028, 0.469, 7.448]], "N": [[8.072, 7.252, 8.39], [9.03, 9.771, 9.162], [5.12, 9.264, 0.145], [7.637, 6.253, 2.69], [10.51, 5.781, 6.9], [8.875, 10.878, 5.456], [2.765, 8.203, 10.485], [1.054, 6.629, 1.186], [0.399, 9.734, 1.518], [7.168, 7.12, 11.153], [8.754, 3.688, 8.299], [10.517, 9.172, 6.992], [3.041, 0.166, 0.135], [11.137, 7.478, 9.789], [2.078, 7.78, 7.276], [5.904, 0.015, 2.801]], "O": [[9.766, 3.079, 4.663], [0.464, 0.771, 3.972], [4.704, 3.156, 9.489], [9.618, 5.888, 11.107], [10.797, 3.527, 10.871], [4.131, 2.977, 4.672], [8.948, 3.816, 1.951], [7.979, 7.667, 5.701], [5.143, 5.78, 5.084], [5.438, 0.165, 9.579], [3.869, 8.438, 5.233], [9.938, 1.107, 7.748], [1.059, 11.06, 6.673], [4.966, 2.393, 1.396], [7.417, 10.662, 0.201], [7.117, 1.845, 4.455], [6.738, 4.308, 10.96], [7.91, 9.27, 2.973], [6.446, 2.103, 7.42], [4.85, 7.8, 8.452], [0.981, 2.07, 9.1], [9.101, 8.692, 0.667], [1.598, 5.358, 9.206], [1.155, 10.325, 9.772], [6.874, 10.603, 7.568], [4.021, 5.658, 1.956], [5.468, 7.972, 2.468], [9.13, 0.716, 2.442], [6.402, 5.004, 8.155], [4.43, 6.126, 10.505], [1.513, 3.372, 6.235], [2.125, 4.151, 0.429], [7.99, 1.726, 9.939], [3.778, 2.02, 7.144], [3.325, 0.712, 3.275], [10.45, 0.565, 10.35], [1.733, 9.828, 4.39], [0.922, 3.728, 3.176], [0.582, 1.208, 1.315], [7.554, 4.325, 5.773], [1.727, 6.156, 4.109], [4.214, 11.073, 5.686], [3.533, 10.48, 8.064], [6.263, 4.045, 3.097], [2.935, 8.922, 2.148], [3.679, 5.216, 7.452], [9.747, 5.791, 4.115], [10.523, 8.697, 4.117]], "Y": [[2.456, 1.623, 5.284], [8.481, 2.043, 6.291], [3.202, 6.484, 5.705], [5.332, 0.399, 0.64], [5.3, 3.923, 6.355], [10.587, 2.385, 2.638], [4.368, 9.854, 3.641], [0.113, 4.623, 5.135], [9.749, 10.74, 0.836], [1.051, 8.081, 3.12], [2.467, 3.444, 8.194], [4.396, 4.051, 0.103]], "Zr": [[7.8, 11.265, 3.686], [5.626, 5.996, 3.217], [8.374, 9.177, 7.101], [4.006, 7.696, 0.833], [2.674, 9.639, 6.401], [8.796, 7.619, 3.939], [6.214, 6.677, 9.335], [0.37, 5.346, 10.819], [10.897, 10.435, 5.194], [5.31, 2.05, 3.342], [2.001, 5.081, 2.22], [3.655, 10.034, 10.051], [0.066, 7.386, 7.707], [1.277, 0.95, 10.735], [3.126, 6.797, 8.903], [0.903, 8.53, 11.209], [8.511, 5.484, 7.242], [9.998, 2.462, 9.381], [10.91, 10.752, 8.424], [8.26, 4.337, 3.8], [1.658, 11.163, 2.448]]}}, "run_times": ["melt and quench on the learned potential PET-MAD-S 1.6 (with VASP's single points, to correct its pressure), 6 runs (98 to 103 atoms): 4,940 to 7,031 s each on 4 vCPUs (Intel Xeon).", "r²SCAN+rVV10 relaxation in VASP, 6 runs (98 to 103 atoms): 273 to 927 s each on 16 vCPUs (AMD EPYC, Intel Xeon).", "r²SCAN response to a field in VASP, 4 runs (98 to 103 atoms): 1,644 to 2,558 s each on 16 vCPUs (AMD EPYC, Intel Xeon).", "r²SCAN+rVV10 force constants in VASP, 4 runs (98 to 103 atoms): 265 to 710 s each on 16 vCPUs (AMD EPYC, Intel Xeon).", "r²SCAN+rVV10 elastic constants in VASP, with no result: 838 s on 16 vCPUs (Intel Xeon).", "HSE06 levels in VASP, 4 runs (98 to 103 atoms): 182 to 406 s each on 16 vCPUs (AMD EPYC, Intel Xeon).", "r²SCAN optical spectrum in VASP, 4 runs (98 to 103 atoms): 357 to 564 s each on 16 vCPUs (AMD EPYC).", "r²SCAN+rVV10 elastic constants in VASP, 5 runs (98 to 103 atoms): 934 to 1,344 s each on 16 vCPUs (AMD EPYC, Intel Xeon)."]}